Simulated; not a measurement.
{"formula": "Na3ScU2S6", "space_group": "C2/m", "property": "relaxed structure and formation energy", "method": {"name": "r²SCAN", "program": "dft", "known_error": "On compounds of Pa to Cm in our tests, with or without rVV10, it missed over 50 measured formation enthalpies by 0.07 to 0.08 eV per atom and 147 volumes by 2.2% on average. Its competing phases and elements may have used any of our builds. Put on one zero, their energies agreed within 0.13 meV per atom in nine of ten, but about one magnetic run in fifty ended in another state."}, "notes": ["A learned potential took the relaxation's first steps, and DFT finished it. No distortion of lower symmetry was looked for, except any that an order of spins or orbitals brings, so the crystal may be unstable against one.", "The hull is built from a list of measured and predicted phases of these elements, in the same method. Most of those were relaxed by a learned potential and then loosely by DFT, which in a few left the potential's cell as it was.", "In our tests the cohesive energies of 22 transition metals missed by 0.4 eV per atom on average, and a compound carries its elements' errors in proportion.", "In our tests the cohesive energies of Th to Cm missed by up to 1 eV per atom.", "A label such as Na1 counts that element's sites, in the structure's order.", "The formation energy is relative to bcc Na, hcp Sc (ferromagnetic in r²SCAN, unlike the real metal; the moments lower that metal by about 40 meV per Sc atom), α-U and orthorhombic S₈.", "Our list of phases has no other structure of this formula, so none was compared.", "A partly filled 5f shell has several states in r²SCAN, and a calculation can end in one that is up to 0.1 eV per atom above the lowest, with another gap and another ranking of the magnetic orders.", "The moments on uranium are the spins alone, without the orbital moment, which opposes the spin and is usually as large or larger. The real moments on uranium, and their order, may be quite different, or they may vanish.", "Uranium has no stable isotope, so this crystal is radioactive.", "r²SCAN can give a metal moments that are too large, or that the real one lacks, and can choose the wrong order."], "caution": "Some of these results are doubtful; see the notes after them.", "values": {"formation_energy_eV_per_atom": -1.831, "energy_above_hull_meV_per_atom": 15, "cohesive_energy_eV_per_atom": 4.82, "band_gap_eV": 0.0, "states_at_fermi_level_per_eV_per_atom": 0.08, "unenhanced_sommerfeld_coefficient_mJ_per_K2_per_mol_of_atoms": 0.19, "density_g_per_cm3": 4.77, "volume_Å3_per_atom": 22.69, "magnetic_order": "ferromagnetic", "kind_of_order_is_decided_in_this_method": false, "net_moment_μB_per_formula_unit": 6.0, "formation_energy_with_spin_orbit_eV_per_atom": -1.817, "band_gap_with_spin_orbit_eV": 0.0, "states_at_fermi_level_with_spin_orbit_per_eV_per_atom": null, "dimensions_of_bonding": 3, "is_polar": false, "nearest_neighbours_Å": {"Sc–S": 2.65, "U–S": 2.8, "Na–S": 2.87}, "neighbours": {"Na1": "6 S (4 at 2.87 and 2 at 3.02 Å) [NaS₆ octahedron, angles 82 to 98°]", "Na2": "6 S (4 at 2.87 and 2 at 3.01 Å) [NaS₆ octahedron, angles 82 to 95°]", "Sc": "6 S (2 at 2.65 and 4 at 2.66 Å) [ScS₆ octahedron]", "U": "6 S at 2.80 Å [US₆ octahedron, angles 84 to 93°]", "S1": "1 Sc at 2.65 Å, 2 U at 2.80 Å and 3 Na (2 at 2.87 and 1 at 3.02 Å)", "S2": "1 Sc at 2.66 Å, 2 U at 2.80 Å and 3 Na (2 at 2.87 and 1 at 3.01 Å)"}, "shortest_distances_of_other_pairs_Å": {"Na–Na": 3.95, "U–U": 3.97, "Sc–U": 3.97}, "lowest_mixture_of_other_formulas": [{"formula": "NaUS2", "space_group": "R-3m", "share_of_atoms": 0.667, "formation_energy_eV_per_atom": -1.759, "structure_is_from": "our own calculations"}, {"formula": "NaScS2", "space_group": "R-3m", "share_of_atoms": 0.333, "formation_energy_eV_per_atom": -2.018, "structure_is_from": "the Materials Project"}], "energy_above_that_mixture_meV_per_atom": 15}, "structure": {"cell": {"a": 6.877, "b": 11.917, "c": 7.031, "beta": 109.06}, "sites": [["Na", "2a", 0, 0, 0], ["Na", "4g", 0, 0.3341, 0], ["Sc", "2d", 0, 0.5, 0.5], ["U", "4h", 0, 0.1668, 0.5], ["S", "4i", 0.2593, 0, 0.7267], ["S", "8j", 0.2348, 0.3417, 0.7294]], "relaxed_in": "r²SCAN", "before_relaxation": {"source": "a calculated one from the Alexandria database", "space_group": "C2/m", "cell": {"a": 6.752, "b": 11.7, "c": 7.104, "beta": 108.48}, "sites": [["Na", "2a", 0, 0, 0], ["Na", "4g", 0, 0.3335, 0], ["Sc", "2d", 0, 0.5, 0.5], ["U", "4h", 0, 0.1668, 0.5], ["S", "4i", 0.2524, 0, 0.7256], ["S", "8j", 0.237, 0.3386, 0.7267]]}}, "notes_on_the_results": {"notes": ["The values with spin–orbit coupling rest on a further run, with no atom moved and the spins started along c. All the others leave it out. With Pa to Cm we haven't tested the coupling's effect on the formation energy against measurement, and it can differ much between functionals and between programs. The states vary steeply with energy near the Fermi level, so their average can be far from the density at that level itself.", "The states at the Fermi level are averaged over about 0.1 eV. Its bands overlap so little that this average may be what gives it most of them, so they and the Sommerfeld coefficient are only rough.", "Through its 6 S, each Na shares edges with 6 Na, 2 Sc and 4 U, and corners with 2 Sc and 4 U. Through its 6 S, Sc shares edges with 6 Na and 6 U, and corners with 6 Na. Through its 6 S, U shares edges with 6 Na, 3 Sc and 3 U, and corners with 6 Na.", "The magnetic order is undecided, since an order that lay near or below parallel spins in rougher runs has no final run on this structure.", "Any gap is under 0.05 eV, as the valence and conduction bands touch or nearly do. r²SCAN puts the filled 5f levels of uranium too high and the empty ones too low, which can close a gap, and then makes its magnetic order unreliable.", "With spin–orbit coupling it has no gap, as the valence and conduction bands, of both spins together, overlap by at least 0.07 eV. Without it there is none, as they touch.", "Its bands, in r²SCAN, touch or overlap only slightly, and that functional can close a real gap."]}, "run_times": {"relaxation_and_ground_state": ["The learned potential PET-OMat, first guess at the structure, which DFT may not use (12 atoms): 8 s on 4 vCPUs (Intel Xeon).", "r²SCAN single point (12 atoms, 36 k-points, spin-polarised): 2.6 min on 4 vCPUs (Intel Xeon).", "r²SCAN single point, 11 runs (spin-polarised): from 40 s to 3.0 min (both of those: 24 atoms, 96 k-points, light settings) on 16 vCPUs, summing to 16 min.", "r²SCAN relaxation, 3 runs (spin-polarised): from 6.5 min (24 atoms, 40 k-points, 4 steps) to 7.0 min (12 atoms, 160 k-points, 7 steps) on 16 vCPUs (Intel Xeon), summing to 20 min.", "r²SCAN relaxation (24 atoms, 80 k-points, spin-polarised, 5 steps): 27 min on 32 vCPUs (Intel Xeon).", "r²SCAN single point, 11 runs: from 4 s (12 atoms, 192 k-points, light settings) to 3.6 min (24 atoms, 196 k-points, spin-polarised) on 16 vCPUs, summing to 19 min.", "r²SCAN relaxation, with its SCF unconverged (24 atoms, 80 k-points, spin-polarised): 9.6 min on 16 vCPUs (Intel Xeon).", "r²SCAN single point with band energies, 4 runs (12 atoms, 336 k-points, spin-polarised): from 69 s (bands at 34 k-points) to 1.8 min (bands at 478 k-points) on 16 vCPUs (Intel Xeon), summing to 5.9 min.", "r²SCAN single point with density of states (12 atoms, 80 k-points, 640-point k-mesh for the density of states, spin-polarised): 5.1 min on 16 vCPUs (Intel Xeon).", "r²SCAN+SOC single point with density of states (12 atoms, 80 k-points, 640-point k-mesh for the density of states): 2.7 min on 16 vCPUs (Intel Xeon).", "r²SCAN+SOC single point with band energies (12 atoms, 80 k-points, bands at 13 k-points): 77 s on 16 vCPUs (Intel Xeon).", "Together these used 36 vCPU-hours."]}}